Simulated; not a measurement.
{"formula": "Ba3Sn2", "space_group": "P4_32_12", "property": "band gap under pressure", "method": {"name": "r²SCAN, from cells of slightly less and more volume with the shape and atoms relaxed, at 0 K", "program": "dft", "known_error": "In our tests of r²SCAN on nine mostly stiff crystals without moments, the gap's dE/d ln V was on average 1.0 eV from the measured one and its dE/dP 7 meV per GPa, though a soft crystal's error per GPa can be many times that."}, "notes": ["The slopes leave out spin–orbit coupling, which can change them."], "caution": "Some of these results are doubtful; see the notes after them.", "values": {"gap_slope_with_pressure_meV_per_GPa": 25.3, "gap_slope_with_log_volume_eV": -0.7, "least_direct_gap_slope_with_log_volume_eV": -0.73, "hydrostatic_bulk_modulus_GPa": 27.8}, "structure": {"cell": {"a": 6.68, "c": 18.021}, "sites": [["Ba", "4a", 0.1765, 0.1765, 0], ["Ba", "8b", 0.0834, 0.3411, 0.386], ["Sn", "8b", 0.0851, 0.1723, 0.7974]], "relaxed_in": "r²SCAN", "starting_structure": "a calculated one from the Materials Project"}, "ground_state": {"method": "r²SCAN", "program": "dft", "energy_above_hull_meV_per_atom": 0, "band_gap_eV": 0.64, "band_gap_with_spin_orbit_eV": 0.61, "magnetic_order": "none"}, "notes_on_the_results": {"notes": ["With 2% less and more volume (steps of 0.02 in ln V), and the shape and atoms relaxed, the pressure changes by +0.58 and −0.53 GPa, which is a bulk modulus of 27.8 GPa. Each 1% of volume changes a by 0.36% and c by 0.27%.", "The r²SCAN gap changes by +13 meV when squeezed and by −15 meV when stretched, so dE/d ln V is −0.70 eV and dE/dP is 25.3 meV per GPa.", "The least direct gap changes by +14 meV when squeezed and by −16 meV when stretched, so its dE/d ln V is −0.73 eV and its dE/dP is 26.3 meV per GPa.", "A slope of under 1 eV in the volume is within the method's error, so even its sign is unsure.", "The remaining notes are on the crystal's structure and ground state.", "At its size, the gap in r²SCAN is typically 20 to 40% too narrow, by our tests, and can be under half the real one."]}, "run_times": {"this_property": ["r²SCAN relaxation in a fixed cell, 5 runs (20 atoms, 50 k-points): from 17 s (1 step) to 34 s (3 steps) on 16 vCPUs (AMD EPYC), summing to 2.2 min.", "r²SCAN single point with band energies, 3 runs (20 atoms, 32 k-points, bands at 23 k-points): 22 to 23 s each on 16 vCPUs (AMD EPYC), summing to 68 s.", "Together these used 53 vCPU-minutes."]}}